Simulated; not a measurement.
{"title": "On β-ZrF₄(100) with one added ZrF₄ unit, one Zr atom takes 1 CO", "sort": "ligand addition", "process": "A model of a step in thermal atomic layer etching. Materials and reagents are varied systematically, so this pair needn't be a known or workable etch.", "surface": "β-ZrF₄(100) with one added ZrF₄ unit. The reacting atom is the added Zr. As prepared it has 6 F as neighbours, of which 2 F are terminal. But the starting surface here is a rebuilt form that a search found, 0.06 eV below the prepared one in r²SCAN+rVV10, in which the Zr atom has 6 F as neighbours.", "notation": "Each energy is that of its equation's right side less the left, so it's negative where energy is released. What isn't in square brackets is a gas.", "series": [{"series": "On fluorides and fluorinated surfaces, a metal atom takes 1 CO", "what_changes": "the surface", "here": "β-ZrF₄(100) with one added ZrF₄ unit"}, {"series": "On surfaces of ZrF₄, a metal atom takes 1 CO", "what_changes": "the face or the site", "here": "β-ZrF₄(100) with one added ZrF₄ unit"}, {"series": "On β-ZrF₄(100) with one added ZrF₄ unit, one Zr atom takes 1 of a neutral base", "what_changes": "the ligand", "here": "CO"}, {"series": "On β-ZrF₄(100) with one added ZrF₄ unit, one Zr atom takes one CO after another", "what_changes": "their number", "here": 1}], "method": {"slab": "The slab was cut from the crystal, at r²SCAN+rVV10's lattice, as a stoichiometric and nonpolar one whose ending the learned potential PET-MAD chose. Both its sides were relaxed in r²SCAN+rVV10 before its lowest atoms were held. One formula unit was then put on top, in the lowest place that the potential found, as a model of a rough surface. A search with that potential then led to a lower form of its top, which DFT confirmed and relaxed. For this record DFT relaxed all but the 54 held atoms of the slab's 165 (Zr₃₃F₁₃₂), in a periodic cell of 12.59 by 12.59 Å at 75° (1.54 nm²) that is 35 Å high.", "dft": "Plane-wave PAW DFT in our DFT code, with a cutoff of 570 eV (around which the plane waves fade out), the Γ point alone, Gaussian smearing of 0.02 eV and a dipole correction. Each gas is one molecule in a box, at the same cutoff. Structures were converged on r²SCAN+rVV10's own forces, to 0.03 eV/Å unless a doubt says otherwise, by our optimiser, in which a learned potential only chooses the next point. Each energy is then a single point with a search for lower electronic states, magnetic ones included. The values in HSE06-D3(BJ), rev-vdW-DF2, RPBE and ωB97M-V are such single points on r²SCAN+rVV10's structures, and not those methods' own minima or saddles. RPBE has no dispersion term, so can put a state that dispersion binds, as it does a large adsorbed molecule, far too high.", "search": "Each changed surface was searched with the potential PET-MAD-S 1.6, learned from r²SCAN without spin, with D3(BJ) added, in 144 to 480 relaxations from random starts, short hot dynamics, ligands placed anew and hops of anions. Only forms in which every ligand is whole and bonded to the reacting atom, and no other metal atom has moved by over 1.6 Å, were counted. Those counts include a deeper search, from new starts and with more moves of anions, for the surface without its Zr atom and 4 F. The vacancy was also searched without the limit on moves, which gained 0.1 eV at most. More starts were then made from these states' forms and their relatives' (with other ligands, or more or fewer, on this slab or a like one), and most were first relaxed and ranked with a second learned potential. Such a start led DFT to the given form of [the starting surface]. This record's counts and times leave out that ranking, and the starts that weren't kept. Molecules' shapes and spins were searched with the learned potential OrbMol-v2. DFT relaxed the lowest one or few of each, and its own lowest is given. A lower form may exist.", "crystal": "The bulk crystal is ZrF₄ in the space group C2/c, relaxed in r²SCAN+rVV10, with a 3×3×4 mesh of k-points."}, "known_errors": ["This sort of step hasn't been checked against measurements on surfaces.", "A search with twice the effort and another seed led DFT to a form of one of the changed surfaces over 0.1 eV lower in 11 of 46 repeated cases (by up to 1.33 eV). Those repeats were made without any deeper search. On halides, slabs with 1.5 to 2.1 times the atoms changed 12 cases' energies by 0.076 eV on average (2.1% of their mean size), and by at most 0.22. VASP, on the same structures and where it found the same total moments, changed 26 cases' energies by 0.035 eV on average (1.3% of their mean size), and by at most 0.18. A finer k-mesh changed 24 cases' energies by 0.007 eV on average (0.2% of their mean size), and by at most 0.08.", "With two or more ligands on the atom, one search alone can miss a far lower form. ", "Molecules and crystals passed our check of the changes between like cases, against measured or tabulated enthalpies, which include the vibrations that these energies lack. r²SCAN+rVV10's mean errors, with their shares of the enthalpies' mean size, were 0.17 eV (5%) for 19 sublimations of halides, 0.10 eV (9%) for 13 gaseous dimers and adducts, 0.31 eV (33%) for 9 gas reactions that each exchange two to four F for Cl (half of it from InF₃ alone) and 0.33 eV (35%) for 4 reactions that form gaseous acetylacetonates. In the first two groups its values mostly lie above the enthalpies. On r²SCAN+rVV10's structures the four shares were 4, 8, 50 and 52% in HSE06-D3(BJ); 11, 10, 39 and 46% in rev-vdW-DF2; 43, 42, 41 and 53% in RPBE; 4, 5, 35 and 24% in ωB97M-V.", "Energies are electronic ones, extrapolated to no smearing, with no zero-point, thermal or entropy terms and no spin–orbit coupling. They hold for this slab and coverage, and the slab's size wasn't varied for this case.", "These are differences between minima. No barrier was calculated, nor any decomposition of the ligands, and each gas is the one written molecule, though some would condense or form larger ones."], "values": [{"quantity": "energy to take up the last ligand", "definition": "[the starting surface] + CO → [the surface with 1 CO on its Zr atom]", "eV": {"r²SCAN+rVV10": -0.45, "HSE06-D3(BJ)": -0.58, "rev-vdW-DF2": -0.55, "RPBE": -0.79, "ωB97M-V": -0.36}, "agreement": "The 4 methods with dispersion agree on the sign, and span 0.22 eV, or 49% of r²SCAN+rVV10's value. RPBE, without dispersion, has the same sign as r²SCAN+rVV10."}, {"quantity": "energy for the atom to leave with its ligands", "definition": "[the surface with 1 CO on its Zr atom] → [the surface without its Zr atom and 4 F] + ZrF₄(CO)", "eV": {"r²SCAN+rVV10": 2.21, "HSE06-D3(BJ)": 1.82, "rev-vdW-DF2": 1.49, "RPBE": -0.18, "ωB97M-V": 2.18}, "agreement": "The 4 methods with dispersion agree on the sign, and span 0.72 eV, or 33% of r²SCAN+rVV10's value. RPBE, without dispersion, has the opposite sign to r²SCAN+rVV10."}, {"quantity": "energy for the atom to leave as its plain halide", "definition": "[the starting surface] → [the surface without its Zr atom and 4 F] + ZrF₄", "eV": {"r²SCAN+rVV10": 2.1, "HSE06-D3(BJ)": 1.54, "rev-vdW-DF2": 1.21, "RPBE": -0.87, "ωB97M-V": 2.12}, "agreement": "The 4 methods with dispersion agree on the sign, and span 0.91 eV, or 43% of r²SCAN+rVV10's value. RPBE, without dispersion, has the opposite sign to r²SCAN+rVV10."}, {"quantity": "energy of the whole removal from this site", "definition": "[the starting surface] + CO → [the surface without its Zr atom and 4 F] + ZrF₄(CO)", "eV": {"r²SCAN+rVV10": 1.76, "HSE06-D3(BJ)": 1.24, "rev-vdW-DF2": 0.94, "RPBE": -0.98, "ωB97M-V": 1.82}, "agreement": "The 4 methods with dispersion agree on the sign, and span 0.88 eV, or 50% of r²SCAN+rVV10's value. RPBE, without dispersion, has the opposite sign to r²SCAN+rVV10."}, {"quantity": "energy of the whole removal from the bulk crystal", "definition": "[one Zr atom's share of the bulk crystal] + CO → ZrF₄(CO)", "eV": {"r²SCAN+rVV10": 2.25, "HSE06-D3(BJ)": 1.99, "rev-vdW-DF2": 1.62, "RPBE": 0.27, "ωB97M-V": 2.32}, "agreement": "The 4 methods with dispersion agree on the sign, and span 0.70 eV, or 31% of r²SCAN+rVV10's value. RPBE, without dispersion, has the same sign as r²SCAN+rVV10."}], "notes": ["HSE06-D3(BJ), rev-vdW-DF2 and above all RPBE put the prepared surface below the rebuilt one, which shifts their values wherever only one side is rebuilt."], "states": {"about": "All of these are r²SCAN+rVV10's, unless a key names another method. An atom's number is its place in the cell, and a bonded neighbour is any atom within about 1.3 times the sum of the covalent radii. A slab's gap and edges are those of the whole thin slab at its k-points, surface states and underside included, so they aren't the material's own. Where a molecule has no bound empty level, its LUMO is a state of its box. The dipole is the whole cell's, and is positive where its positive end is on top. Numbers differ from state to state. Positions are those of the reacting atom, its ligands and their bonded neighbours, or of the atoms around a vacancy, with the vacuum along +z.", "each": [{"state": "the starting surface", "formula": "Zr₃₃F₁₃₂", "other_starts_relaxed_by_dft_lie_higher_by_eV": [0.06], "bonded_neighbours_Å": {"Zr161": "F164 1.88, F146 2.00, F165 2.04, F162 2.07, F141 2.07, F163 2.08"}, "bonds_that_tie_it_to_the_surface_Å": {"Zr161": [2.0, 2.04, 2.07, 2.07, 2.08]}, "bader_charges_e": {"Zr161": 2.88}, "gap_eV": {"r²SCAN+rVV10": 5.35, "HSE06-D3(BJ)": 6.89}, "band_edges_from_the_vacuum_eV": {"r²SCAN+rVV10": {"highest_filled": -10.2, "lowest_empty": -4.84}, "HSE06-D3(BJ)": {"highest_filled": -11.37, "lowest_empty": -4.48}}, "dipole_e_Å": 0.36, "positions_Å": "F141 9.02 8.54 17.37; F146 10.94 7.50 18.76; Zr161 9.47 8.69 19.39; F162 7.69 9.72 19.18; F163 10.50 10.39 18.79; F164 9.75 8.88 21.24; F165 8.31 7.00 19.41"}, {"state": "the surface with 1 CO on its Zr atom", "formula": "Zr₃₃COF₁₃₂", "other_starts_relaxed_by_dft_lie_higher_by_eV": [0.08, 0.12, 0.22], "bonded_neighbours_Å": {"Zr161": "F164 1.89, F162 1.89, F146 2.07, F141 2.14, F165 2.16, F163 2.30, C166 2.54"}, "bonds_that_tie_it_to_the_surface_Å": {"Zr161": [2.07, 2.14, 2.16, 2.3]}, "ligands'_bonds_to_metal_atoms_Å": ["CO: C166–Zr161 2.54"], "rise_from_its_starting_place_Å": 0.48, "bader_charges_e": {"Zr161": 2.83, "C166": 1.2, "sum over the ligands": 0.06}, "gap_eV": {"r²SCAN+rVV10": 5.26, "HSE06-D3(BJ)": 6.73}, "band_edges_from_the_vacuum_eV": {"r²SCAN+rVV10": {"highest_filled": -10.36, "lowest_empty": -5.1}, "HSE06-D3(BJ)": {"highest_filled": -11.49, "lowest_empty": -4.77}}, "dipole_e_Å": 0.14, "positions_Å": "F141 8.05 9.56 18.65; F146 10.71 7.72 18.42; Zr161 9.59 8.70 19.87; F162 9.18 10.11 21.07; F163 10.66 10.44 18.80; F164 9.81 7.46 21.27; F165 8.26 7.12 19.25; C166 11.91 9.09 20.83; O167 12.86 9.27 21.41"}, {"state": "CO", "formula": "CO", "bader_charges_e": {"C1": 1.21}}, {"state": "the surface without its Zr atom and 4 F", "formula": "Zr₃₂F₁₂₈", "other_starts_relaxed_by_dft_lie_higher_by_eV": [0.28], "bonded_neighbours_Å": {"F141": "Zr21 1.88", "F160": "Zr23 1.87", "Zr21": "F141 1.88, F142 1.91, F114 2.12, F111 2.14, F127 2.17, F110 2.21, F128 2.25", "Zr30": "F147 1.87, F128 2.02, F117 2.04, F134 2.04, F139 2.05, F109 2.12", "Zr26": "F148 1.87, F118 2.07, F122 2.08, F120 2.08, F125 2.10, F126 2.15, F121 2.20", "Zr22": "8 F at 2.07 to 2.14"}, "gap_eV": {"r²SCAN+rVV10": 5.56, "HSE06-D3(BJ)": 7.06}, "dipole_e_Å": 0.02, "positions_Å": "Zr21 5.99 9.62 17.95; Zr22 8.85 8.41 15.14; Zr26 12.36 7.21 17.04; Zr30 7.30 5.73 17.91; F141 6.92 10.15 19.50; F160 11.33 11.30 18.92"}, {"state": "ZrF₄(CO)", "formula": "ZrCOF₄", "bonded_neighbours_Å": {"Zr1": "F5 1.90, F3 1.91, F2 1.91, F4 1.91, C6 2.70"}, "bader_charges_e": {"Zr1": 2.75, "F2": -0.7, "F3": -0.7, "F4": -0.7, "F5": -0.69, "C6": 1.2}, "homo_lumo_gap_eV": {"r²SCAN+rVV10": 7.01, "HSE06-D3(BJ)": 8.59}, "positions_Å": "Zr1 8.32 9.17 7.81; F2 9.12 7.70 6.89; F3 6.54 8.86 8.41; F4 9.45 10.02 9.10; F5 8.11 10.49 6.46; C6 8.62 7.30 9.73; O7 8.75 6.52 10.53"}, {"state": "ZrF₄", "formula": "ZrF₄", "bonded_neighbours_Å": {"Zr1": "F5 1.90, F3 1.90, F2 1.90, F4 1.90"}, "bader_charges_e": {"Zr1": 2.75, "F5": -0.69}}]}, "run_times": ["r²SCAN+rVV10 relaxation in our DFT code, with the learned potential PET-MAD choosing the steps, 10 runs (160 to 167 atoms): 61 to 299 s each on 16 vCPUs (AMD EPYC, AMD EPYC 9755, Intel Xeon).", "r²SCAN+rVV10 single point in our DFT code, with a search for lower electronic states, 10 runs (160 to 167 atoms): 142 to 325 s each on 16 vCPUs (AMD EPYC, AMD EPYC 9755, Intel Xeon).", "search for low forms with the learned potential PET-MAD and D3(BJ), 5 runs (160 to 167 atoms): 2,409 to 4,687 s each on 16 vCPUs (AMD EPYC, Intel Xeon).", "search for low forms with the learned potential PET-MAD and D3(BJ) (165 atoms): 3,458 s on 32 vCPUs (AMD EPYC).", "rev-vdW-DF2 single point in our DFT code, with a search for lower electronic states, 4 runs (160 to 167 atoms): 96 to 228 s each on 16 vCPUs (AMD EPYC, AMD EPYC 9755, Intel Xeon).", "RPBE single point in our DFT code, with a search for lower electronic states, 4 runs (160 to 167 atoms): 77 to 208 s each on 16 vCPUs (AMD EPYC, AMD EPYC 9755, Intel Xeon).", "HSE06-D3(BJ) single point in our DFT code, with a search for lower electronic states (165 atoms): 23 s on one H100.", "ωB97M-V single point in our DFT code, with a search for lower electronic states, 2 runs (165 to 167 atoms): 79 to 80 s each on one H100.", "HSE06-D3(BJ) single point in our DFT code, with a search for lower electronic states (167 atoms): 1,953 s on 16 vCPUs (Intel Xeon).", "a run of our DFT code that needed more memory (167 atoms): 2,630 s on 16 vCPUs (Intel Xeon 6975P-C).", "search for a molecule's low forms with the learned potential OrbMol-v2, 3 runs (3 to 7 atoms): 7 to 16 s each on 8 vCPUs (AMD EPYC, Intel Xeon).", "r²SCAN+rVV10 relaxation of a molecule in our DFT code, with the learned potential OrbMol-v2 choosing the steps, 3 runs (2 to 7 atoms): 11 to 43 s each on 16 vCPUs (AMD EPYC).", "r²SCAN+rVV10 single point of a molecule in our DFT code, with a search for lower electronic states, 3 runs (2 to 7 atoms): 36 to 63 s each on 8 vCPUs (AMD EPYC).", "rev-vdW-DF2 single point of a molecule in our DFT code, with a search for lower electronic states, 3 runs (2 to 7 atoms): 18 to 70 s each on 8 vCPUs (AMD EPYC, Intel Xeon).", "RPBE single point of a molecule in our DFT code, with a search for lower electronic states, 3 runs (2 to 7 atoms): 11 to 40 s each on 8 vCPUs (AMD EPYC, Intel Xeon).", "HSE06-D3(BJ) single point of a molecule in our DFT code, with a search for lower electronic states (2 atoms): 18 s on 8 vCPUs (AMD EPYC).", "ωB97M-V single point of a molecule in our DFT code, with a search for lower electronic states (2 atoms): 92 s on 8 vCPUs (AMD EPYC).", "HSE06-D3(BJ) single point in our DFT code, with a search for lower electronic states, 2 runs (160 atoms): 21 to 22 s each on one H200.", "ωB97M-V single point in our DFT code, with a search for lower electronic states, 2 runs (160 atoms): 59 to 61 s each on one H200.", "HSE06-D3(BJ) single point of a molecule in our DFT code, with a search for lower electronic states, 2 runs (5 to 7 atoms): 8 to 12 s each on one H200.", "ωB97M-V single point of a molecule in our DFT code, with a search for lower electronic states, 2 runs (5 to 7 atoms): 14 s each on one H200.", "r²SCAN+rVV10 single point of the bulk crystal in our DFT code, with a search for lower electronic states (30 atoms): 18 s on 16 vCPUs (AMD EPYC).", "rev-vdW-DF2 single point of the bulk crystal in our DFT code, with a search for lower electronic states (30 atoms): 11 s on 16 vCPUs (AMD EPYC).", "RPBE single point of the bulk crystal in our DFT code, with a search for lower electronic states (30 atoms): 10 s on 16 vCPUs (AMD EPYC).", "HSE06-D3(BJ) single point of the bulk crystal in our DFT code, with a search for lower electronic states (30 atoms): 23 s on one H200.", "ωB97M-V single point of the bulk crystal in our DFT code, with a search for lower electronic states (30 atoms): 36 s on one H200."]}